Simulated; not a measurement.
{"formula": "C3H18ClLaNO13P3", "space_group": "Cc", "property": "Bader charges", "method": {"name": "r²SCAN+rVV10, with Bader's analysis of the density", "program": "our DFT code", "known_error": "In our tests on over 100 crystals, our DFT code's and VASP's mean charges of an element differed by 0.01 e in the median, and by about 0.3 e at most, in perchlorates, where our DFT code's match a calculation with all the electrons."}, "notes": ["Sites are numbered by element in the order of the structure's list, and are given only where an element's atoms differ by 0.05 e or more.", "A Bader charge is not an oxidation state: in a salt it's usually smaller, and in an alloy it also counts how the atoms share the space.", "Our own script averages the atoms' charges, and gives any maximum of the density on a bond between two like atoms of a non-metal or metalloid to those atoms.", "The remaining notes are on the crystal's structure and ground state.", "The gap in r²SCAN+rVV10 is typically 20 to 30% too narrow, by our tests."], "structure": {"cell": {"a": 11.253, "b": 17.229, "c": 8.625, "beta": 114.84}, "sites": [["N", "4a", 0.0019, 0.1557, 0.0007], ["H", "4a", 0.0462, 0.1993, 0.089], ["H", "4a", 0.0651, 0.0704, 0.1915], ["H", "4a", 0.0527, 0.0843, 0.8384], ["H", "4a", 0.0715, 0.4206, 0.7055], ["H", "4a", 0.0557, 0.4699, 0.3494], ["H", "4a", 0.0306, 0.428, 0.1779], ["H", "4a", 0.0908, 0.1035, 0.5049], ["H", "4a", 0.1794, 0.1001, 0.0446], ["H", "4a", 0.1771, 0.3207, 0.986], ["H", "4a", 0.2181, 0.091, 0.6692], ["H", "4a", 0.2553, 0.0384, 0.4689], ["H", "4a", 0.2888, 0.5046, 0.682], ["H", "4a", 0.3494, 0.1013, 0.3538], ["H", "4a", 0.3041, 0.355, 0.3216], ["H", "4a", 0.3728, 0.0117, 0.9701], ["H", "4a", 0.4048, 0.3028, 0.2465], ["H", "4a", 0.4278, 0.4558, 0.5038], ["H", "4a", 0.4428, 0.1202, 0.1718], ["La", "4a", 0.0194, 0.2966, 0.4153], ["C", "4a", 0.0999, 0.1278, 0.9373], ["C", "4a", 0.3817, 0.312, 0.3554], ["C", "4a", 0.4715, 0.4089, 0.5953], ["P", "4a", 0.1693, 0.2065, 0.8599], ["P", "4a", 0.3272, 0.2211, 0.4136], ["P", "4a", 0.3659, 0.3877, 0.7039], ["O", "4a", 0.0065, 0.4277, 0.274], ["O", "4a", 0.0698, 0.2401, 0.6963], ["O", "4a", 0.1579, 0.0651, 0.5659], ["O", "4a", 0.18, 0.2227, 0.3504], ["O", "4a", 0.205, 0.266, 0.0122], ["O", "4a", 0.234, 0.3606, 0.578], ["O", "4a", 0.2905, 0.1724, 0.8551], ["O", "4a", 0.3062, 0.0255, 0.4022], ["O", "4a", 0.3577, 0.4726, 0.7705], ["O", "4a", 0.3641, 0.1554, 0.3128], ["O", "4a", 0.4092, 0.2126, 0.6026], ["O", "4a", 0.439, 0.3392, 0.8601], ["O", "4a", 0.4891, 0.0941, 0.1128], ["Cl", "4a", 0.1447, 0.4347, 0.0123]], "relaxed_in": "r²SCAN+rVV10", "starting_structure": "a measured one from the Crystallography Open Database"}, "values": {"mean_charges_e": {"N": -1.04, "H": 0.45, "La": 2.37, "C": -0.38, "P": 3.68, "O": -1.43, "Cl": -0.73}, "charges_of_unlike_sites_e": {"H1": 0.49, "H2": 0.1, "H3": 0.1, "H4": 0.6, "H5": 0.61, "H6": 0.61, "H7": 0.62, "H8": 0.11, "H9": 0.64, "H10": 0.61, "H11": 0.64, "H12": 0.62, "H13": 0.66, "H14": 0.1, "H15": 0.62, "H16": 0.15, "H17": 0.13, "H18": 0.63, "O1": -1.24, "O2": -1.55, "O3": -1.23, "O4": -1.54, "O5": -1.45, "O6": -1.55, "O7": -1.54, "O8": -1.25, "O9": -1.45, "O10": -1.48, "O11": -1.54, "O12": -1.54, "O13": -1.22}, "mean_basin_volumes_Å3": {"N": 8.4, "H": 3.2, "La": 17.8, "C": 9.6, "P": 3.4, "O": 17.1, "Cl": 31.9}}, "ground_state": {"method": "r²SCAN+rVV10", "program": "our DFT code", "energy_above_hull_meV_per_atom": 104, "magnetic_order": "none"}, "run_times": {"this_property": ["Our DFT code, r²SCAN+rVV10 single point with Bader charges (80 atoms, 60 k-points): 71 s on 16 vCPUs (AMD EPYC)."]}}